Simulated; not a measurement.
{"formula": "Na2LaBiSe4", "space_group": "P2/m", "property": "refractive index and optical absorption", "method": {"name": "r²SCAN+rVV10 by independent particles, moved to HSE06's gap, without excitons, local fields, phonons or spin–orbit coupling", "program": "dft", "known_error": "In our tests on 54 crystals with direct gaps over 1.2 eV, it missed the refractive index measured below the gap by 3% on average, while Abbe numbers were about a quarter too high, and absorption near the edge was often only half the measured."}, "notes": ["If p, d or f levels of Bi form a band edge, spin–orbit coupling mixes them, which can shrink the spread between polarisations. r²SCAN+rVV10 misplaces the f levels of La, so the transitions from or to them are unreliable.", "The onsets share the error of HSE06's gap. In our tests on 56 compounds of Tl, Pb or Bi, HSE06 without spin–orbit coupling missed the measured gap by 0.5 eV on average, and was usually too wide.", "Coordinates of k are in the reciprocal axes of the conventional cell.", "The remaining notes are on the crystal's structure and ground state.", "Without spin–orbit coupling, the gap in r²SCAN+rVV10 of a compound of Pb, Bi or Po can be far wider than the real one, as it is in PbTe and Bi₂Te₃.", "With spin–orbit coupling a gap in r²SCAN+rVV10 is usually too narrow, so it needn't be nearer the real one than the gap without."], "caution": "Some of these results are doubtful; see the notes after them.", "structure": {"cell": {"a": 7.382, "b": 4.268, "c": 7.337, "beta": 109.63}, "sites": [["Na", "1a", 0, 0, 0], ["Na", "1e", 0.5, 0.5, 0], ["La", "1f", 0, 0.5, 0.5], ["Bi", "1g", 0.5, 0, 0.5], ["Se", "2m", 0.2526, 0, 0.743], ["Se", "2n", 0.2573, 0.5, 0.2573]], "relaxed_in": "r²SCAN+rVV10", "starting_structure": "a calculated one from the Alexandria database"}, "values": {"refractive_index_at_long_wavelengths": 2.73, "electronic_permittivity": 7.47, "refractive_index_at_589_nm": 3.07, "refractive_index_at_589_nm_by_polarisation": {"nearly perpendicular to the ab plane": 2.88, "at 6° from a": 3.11, "along b": 3.2}, "birefringence_at_long_wavelengths": 0.205, "birefringence_at_589_nm": 0.321, "abbe_number": null, "onset_of_direct_absorption_at_1_per_μm_eV": 2.63, "onset_above_band_gap_eV": 0.5, "onset_of_direct_absorption_at_10_per_μm_eV": 3.08, "direct_absorption_at_589_nm_per_μm": 0, "efficiency_of_an_ideal_solar_cell_0.5_μm_thick_by_direct_absorption_percent": 8.8}, "ground_state": {"method": "r²SCAN+rVV10", "program": "dft", "energy_above_hull_meV_per_atom": 4, "magnetic_order": "none"}, "notes_on_the_results": {"notes": ["Every transition is moved up by 0.29 eV, which makes the least direct gap 2.47 eV, as in HSE06. The band gap in HSE06 is 2.13 eV, and without phonons nothing is absorbed between the two.", "The transition across r²SCAN+rVV10's least direct gap, at the zone-boundary point k = (0.5, 0, 0), is allowed: its Kane energy 2|p|²/m is 1.30 eV, as a mean over polarisations.", "Some polarisation reaches 1 per μm at 2.50 eV, and at 2.70 eV all of them do, a spread of 0.19 eV. The first polarisation lies at 3° from a and the last along b, 90° apart.", "Up to 9 eV, the mean ε₂, smoothed by 0.1 eV, has peaks of 16 at 3.9 eV and 6.0 at 6.9 eV.", "The mean index rises by 0.3814 from 656 to 486 nm, for an Abbe number of 5.4, which doesn't count, since the crystal absorbs at or near those wavelengths.", "Sunlight (AM1.5G) offers 11.9 mA/cm² above the band gap of 2.13 eV, of which a film 500 nm thick on a mirror, with no reflection at its front, absorbs 5.3 by direct transitions. With only the radiative loss of a perfect absorber with that gap, a film's efficiency would be 8.8%. With so indirect a gap a real film also absorbs with a phonon's help, as silicon does, and could be far more efficient.", "Spin–orbit coupling, which is left out, narrows the least direct gap by 0.47 eV, and may move the onsets by as much. The absorption at 589 nm could then be much stronger. A solar cell's efficiency could be far from this one."]}, "run_times": {"this_property": ["HSE06 single point with band energies (8 atoms, 48 k-points, bands at 7 k-points): 14 s on 16 vCPUs (AMD EPYC).", "r²SCAN+rVV10 single point with independent-particle optics (8 atoms, 80 k-points, 106 bands, k·p interpolation between the k-points): 60 s on 4 vCPUs (Intel Xeon).", "r²SCAN+rVV10 single point with independent-particle optics (8 atoms, 80 k-points, 1 k-point for the optics, 27 empty bands): 28 s on 4 vCPUs (Intel Xeon).", "Together these used 9.6 vCPU-minutes."]}}